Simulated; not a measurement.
{"formula": "La6SbAs2Te3", "space_group": "C2/m", "property": "plasma frequency and Fermi velocity", "method": {"name": "r²SCAN+rVV10", "program": "The DFT code and BoltzTraP2 26.3.1", "known_error": "In our tests on 28 metals, its plasma frequencies missed the measured ones by 13% in the median and were mostly too high, most of all in the magnets Fe and FeSn, at 1.7 and 2.6 times the measured."}, "notes": ["BoltzTraP2 interpolated the bands from 3033 irreducible k-points. The sums over the Fermi surface are at 300 K, without spin–orbit coupling. The plasma frequency is Drude's, unscreened. All electrons are taken to have one mean free path λ, which isn't calculated. Correlations that make electrons heavier are left out."], "structure": {"cell": {"a": 19.739, "b": 4.484, "c": 9.078, "beta": 104.12}, "sites": [["La", "4i", 0.1672, 0, 0.1048], ["La", "4i", 0.1731, 0, 0.5694], ["La", "4i", 0.4912, 0, 0.7489], ["Sb", "2a", 0, 0, 0], ["As", "4i", 0.332, 0, 0.665], ["Te", "2c", 0, 0, 0.5], ["Te", "4i", 0.3362, 0, 0.1666]], "relaxed_in": "r²SCAN+rVV10", "starting_structure": "a calculated one from the Alexandria database"}, "values": {"plasma_frequency_eV": 2.9, "rms_fermi_velocity_1e5_m_per_s": 4.91, "resistivity_times_mean_free_path_1e-16_ohm_m2": 30.5, "lowest_plasma_frequency_eV": 2.6, "highest_plasma_frequency_eV": 3.06, "resistivity_times_mean_free_path_along_best_axis_1e-16_ohm_m2": 27.9, "resistivity_times_mean_free_path_along_worst_axis_1e-16_ohm_m2": 37.0}, "ground_state": {"method": "r²SCAN+rVV10", "program": "dft", "energy_above_hull_meV_per_atom": 8, "magnetic_order": "none"}, "notes_on_the_results": {"notes": ["The plasma frequency is 3.06 eV along b, 3.02 at 3° from the normal to the bc plane and 2.60 at 3° from c, with a root mean square of 2.90. On their own k-mesh, these sums have 0.43 states per eV and atom at the Fermi level.", "The resistivity times λ is 27.9 × 10⁻¹⁶ Ω m² along b, 28.2 at 3° from the normal to the bc plane and 37.0 at 3° from c, with a harmonic mean of 30.5."]}, "run_times": {"this_property": ["r²SCAN+rVV10 single point with band energies, 10 runs (12 atoms, 135 k-points): from 12 s (bands at 168 k-points) to 2.5 min (bands at 1,517 k-points) on 16 vCPUs, summing to 10 min.", "BoltzTraP2, band interpolation and Boltzmann transport, 5 runs (12 atoms, 5 bands): from 3 s (60 irreducible k-points) to 46 s (3,033 irreducible k-points) on 4 vCPUs (Intel Xeon), summing to 61 s.", "Together these used 2.8 vCPU-hours."]}}